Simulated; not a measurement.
{"formula": "Nb3V8Mo", "space_group": "P3m1", "property": "plasma frequency and Fermi velocity", "method": {"name": "r²SCAN", "program": "The DFT code and BoltzTraP2 26.3.1", "known_error": "In our tests on 28 metals, its plasma frequencies missed the measured ones by 13% in the median and were mostly too high, most of all in the magnets Fe and FeSn, at 1.7 and 2.6 times the measured."}, "notes": ["BoltzTraP2 interpolated the bands from 991 irreducible k-points. The sums over the Fermi surface are at 300 K, without spin–orbit coupling. The plasma frequency is Drude's, unscreened. All electrons are taken to have one mean free path λ, which isn't calculated. Correlations that make electrons heavier are left out."], "values": {"plasma_frequency_eV": 2.93, "rms_fermi_velocity_1e5_m_per_s": 2.81, "resistivity_times_mean_free_path_1e-16_ohm_m2": 17.2, "lowest_plasma_frequency_eV": 2.13, "highest_plasma_frequency_eV": 3.26, "resistivity_times_mean_free_path_along_best_axis_1e-16_ohm_m2": 14.3, "resistivity_times_mean_free_path_along_worst_axis_1e-16_ohm_m2": 29.5}, "structure": {"cell": {"a": 5.055, "c": 8.048}, "sites": [["Nb", "1a", 0, 0, 0], ["Nb", "1a", 0, 0, 0.3789], ["Nb", "1b", "1/3", "2/3", 0.5036], ["V", "1c", "2/3", "1/3", 0.4404], ["V", "1c", "2/3", "1/3", 0.9393], ["V", "3d", 0.4974, 0.5026, 0.1869], ["V", "3d", 0.8356, 0.1644, 0.6926], ["Mo", "1b", "1/3", "2/3", 0.8797]], "relaxed_in": "r²SCAN", "starting_structure": "a calculated one from the Alexandria database"}, "ground_state": {"method": "r²SCAN", "program": "dft", "energy_above_hull_meV_per_atom": 19, "magnetic_order": "none"}, "notes_on_the_results": {"notes": ["The plasma frequency is 3.26 eV in the ab plane and 2.13 along c, with a root mean square of 2.93. On their own k-mesh, these sums have 0.62 states per eV and atom at the Fermi level.", "The resistivity times λ is 14.3 × 10⁻¹⁶ Ω m² in the ab plane and 29.5 along c, with a harmonic mean of 17.2."]}, "run_times": {"this_property": ["r²SCAN single point with band energies (12 atoms, 288 k-points, bands at 54 k-points): 45 s on 4 vCPUs (AMD EPYC).", "r²SCAN single point with band energies, 6 runs (12 atoms, 288 k-points): from 23 s (bands at 147 k-points) to 66 s (bands at 991 k-points) on 16 vCPUs (AMD EPYC), summing to 3.8 min.", "BoltzTraP2, band interpolation and Boltzmann transport, 4 runs (12 atoms, 9 bands): from 8 s (54 irreducible k-points) to 15 s (991 irreducible k-points) on 4 vCPUs (AMD EPYC), summing to 40 s.", "Together these used 67 vCPU-minutes."]}}